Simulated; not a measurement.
{"material": "amorphous In₆₈Ga₃₂ oxide", "nominal_atomic_percent": {"Ga": 12.8, "In": 27.2, "O": 60.0}, "how_its_cells_were_made": "The learned potential PET-MAD-S 1.6 cooled 6 melts of about 100 atoms (starting temperature 3200 to 3800 K) at 72 to 250 K/ps, with its pressure corrected to DFT's, to 45% of their starting temperature, and then to 300 K in a few ps. VASP, in r²SCAN+rVV10 without spin, then relaxed each glass's atoms and volume at 0 K. Springs kept the hot anions from pairing. So fast a quench leaves more disorder than a real glass has, and the composition may really crystallise or unmix.", "cell": "Number 4 of 6. One cell's values scatter about the glass's.", "atoms_in_the_cell": {"Ga": 12, "In": 28, "O": 60}, "structure": {"method": "A learned potential's quench, last relaxed in r²SCAN+rVV10 by our DFT code.", "cubic_cell_side_angstrom": 10.875, "positions_angstrom": {"Ga": [[6.06, 1.51, 8.78], [6.54, 0.66, 4.58], [5.11, 2.83, 6.4], [2.77, 10.15, 1.23], [3.97, 7.62, 2.83], [10.62, 4.14, 9.08], [4.33, 1.77, 0.38], [0.3, 1.34, 2.21], [1.72, 8.52, 9.53], [1.21, 0.66, 10.01], [1.56, 3.32, 0.26], [10.27, 5.44, 6.22]], "In": [[1.02, 2.23, 6.79], [1.96, 6.32, 0.89], [7.94, 2.56, 2.61], [3.44, 2.02, 3.76], [9.99, 9.64, 0.87], [3.36, 4.26, 8.74], [6.39, 5.73, 6.84], [4.99, 4.55, 1.99], [5.25, 8.57, 5.6], [6.84, 9.49, 9.14], [3.26, 5.41, 5.27], [0.01, 7.6, 3.72], [10.27, 10.29, 7.81], [6.21, 10.06, 1.51], [9.45, 10.86, 4.23], [7.92, 5.55, 4.03], [9.53, 5.19, 1.23], [8.24, 8.32, 6.04], [9.77, 7.29, 9.26], [8.63, 2.79, 6.61], [7.05, 4.39, 10.0], [2.04, 10.43, 4.58], [3.41, 0.01, 7.49], [9.06, 1.72, 10.37], [4.46, 7.26, 8.9], [0.58, 4.19, 3.75], [1.87, 7.61, 6.68], [7.0, 7.25, 0.86]], "O": [[6.91, 9.86, 5.21], [0.45, 8.38, 8.12], [7.89, 9.25, 0.51], [1.34, 3.72, 8.21], [1.12, 5.98, 5.41], [0.25, 4.9, 10.76], [4.54, 10.84, 0.66], [6.68, 2.44, 7.3], [3.23, 5.99, 7.38], [2.38, 10.03, 10.25], [8.25, 3.41, 0.64], [5.09, 4.52, 5.73], [5.15, 1.74, 4.94], [3.87, 10.04, 5.63], [10.59, 3.66, 5.71], [9.51, 6.79, 5.12], [0.18, 2.34, 10.24], [6.73, 0.73, 2.73], [10.24, 10.73, 9.88], [3.97, 2.46, 7.78], [3.03, 0.17, 2.9], [9.37, 1.1, 1.74], [8.85, 3.43, 8.87], [5.54, 5.19, 8.67], [6.62, 4.1, 3.23], [9.99, 1.37, 7.15], [5.97, 7.83, 7.47], [3.85, 7.33, 4.68], [0.38, 0.94, 4.0], [5.71, 8.22, 10.29], [5.6, 2.61, 10.19], [10.3, 5.71, 8.02], [5.65, 8.25, 2.41], [5.32, 10.78, 8.29], [2.68, 7.04, 10.0], [1.11, 2.97, 2.05], [8.41, 6.16, 10.37], [2.47, 1.3, 5.69], [9.73, 9.7, 5.88], [3.5, 5.88, 2.42], [2.63, 1.84, 10.57], [2.95, 4.49, 10.83], [0.17, 8.0, 10.81], [2.52, 3.77, 4.35], [7.51, 0.61, 9.55], [0.94, 0.01, 1.15], [4.33, 2.64, 1.98], [1.25, 8.64, 4.99], [8.18, 1.63, 4.72], [5.94, 5.5, 0.52], [6.8, 7.02, 5.15], [8.42, 6.62, 2.29], [9.9, 9.26, 2.93], [9.43, 4.11, 3.14], [1.44, 0.46, 8.1], [3.09, 8.73, 7.98], [8.17, 4.8, 6.15], [0.51, 6.01, 2.45], [2.58, 8.41, 1.92], [8.57, 8.71, 8.17]]}}, "density": {"method": "The volume that VASP's r²SCAN+rVV10 gave after the learned potential's quench.", "known_error": "It was 4% from the measured density (root mean square) in 45 oxide glasses and dense films.", "g_per_cm3": 6.47}, "thermal_conductivity": {"method": "Calculated by the harmonic theory of Allen and Feldman, in r²SCAN+rVV10 without spin, by our plane-wave PAW DFT code. That relaxed the cell's atoms again at its volume, to 0.003 eV/Å, and found its force constants by perturbation theory, at 500 eV and Γ. They were interpolated to 4×4×4 wavevectors, with the long-ranged forces of the Born charges. A mode's diffusivity sums its couplings to the others by the heat flux, and we gave that sum's delta function a Gaussian's standard deviation of 0.98 meV, which is four spacings of the lower half of the modes. The modes have Bose–Einstein statistics, and the structure is frozen at every temperature. Anharmonicity, the long free paths of sound waves, any electrons' heat and a film's interfaces are left out.", "known_error": "It usually reads low, and it failed its check on films. For about 55 bulk oxide glasses at room temperature, it gave a median 0.8 of the measured value, and 0.65 to 1.1 for eight in ten. About a quarter of those were measured as diffusivities, which we multiplied by our own heat capacities. For 19 oxide and nitride films the median was 0.8 too, but that range was 0.5 to 1.6, and it predicted the changes between one laboratory's films no better than assuming none. In–Zn and In–Ga–Zn oxides read 0.45 to 0.75, and no oxide of Hf or Zr could be checked. Other temperatures are nearly unchecked, and the cold values can be much lower still, as Si₃N₄'s was at 100 K.", "at_300_k_w_per_m_k": 0.801, "along_x_y_and_z_at_300_k_w_per_m_k": [0.782, 0.838, 0.782], "by_temperature_w_per_m_k": {"100 K": 0.47, "150 K": 0.606, "200 K": 0.697, "250 K": 0.758, "300 K": 0.801, "400 K": 0.852, "500 K": 0.88, "600 K": 0.896}}, "dielectric_response": {"method": "Perturbation theory in r²SCAN+rVV10 by our DFT code, on a shifted 2×2×2 mesh, with the ions' part from the harmonic modes at Γ. One soft mode can dominate that part in a cell.", "known_error": "These weren't themselves checked against measurements. In 356 oxide cells both constants were a median 2% above those of a method in VASP, whose static constant erred by about 25% against measured oxides. That one was 1.6 to 1.8 times too high for five of nine films with much La or Zr, and only 0.4 to 0.6 of the four highest measured constants, those of Nb₂O₅, SrTa₂O₆, LaLuO₃ and a bismuth borate.", "electronic_dielectric_constant": 4.31, "static_dielectric_constant": 17.8, "mean_born_charges_e": {"Ga": 2.93, "In": 3.28, "O": -2.12}}, "notes_on_the_results": {"remarks": ["2 of the 6 melts showed Bragg peaks at first, and ended amorphous only when cooled again, faster."]}, "run_times": ["r²SCAN+rVV10 relaxation, perturbation theory with a field and Allen–Feldman sums in our DFT code (100 atoms): 730 s on 16 vCPUs (AMD EPYC)."]}